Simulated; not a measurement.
{"formula": "Ca2YMoO6", "space_group": "C2/m", "property": "effective masses", "method": {"name": "r²SCAN+U without spin–orbit coupling or phonons, as the bare bands' conductivity masses, averaged over each edge's carriers at 300 K", "program": "The DFT code and BoltzTraP2 26.3.1"}, "notes": ["A carrier's mass is the harmonic mean over directions.", "The distance to the next band is the least at one k-point, among the states within 0.1 eV of the edge.", "The masses are averaged over magnetic domains.", "The moments are held in their order, which a real crystal may have lost at 300 K. Another order, even of nearly the same energy, can halve or double a heavy mass.", "These masses can depend strongly on the U, and with the same U two codes differed by a quarter in one of our tests. Real carriers in such a crystal may hop as small polarons, which are left out.", "The remaining notes are on the crystal's structure and ground state.", "The gap in r²SCAN+U may be too narrow, but a U on Mo or W can also open a gap in a crystal that is really a metal.", "r²SCAN+U can choose the wrong magnetic order, or give one to a crystal that really has none.", "A U can give moments to a compound with one d electron that really has none, as it does the metal SrVO₃, and VO₂, whose ions really pair."], "caution": "Some of these results are doubtful; see the notes after them.", "structure": {"cell": {"a": 9.727, "b": 5.789, "c": 5.696, "beta": 124.86}, "sites": [["Ca", "4i", 0.2479, 0, 0.7145], ["Y", "2a", 0, 0, 0], ["Mo", "2d", 0, 0.5, 0.5], ["O", "4i", 0.2758, 0, 0.1566], ["O", "8j", 0.0689, 0.2597, 0.3331]], "relaxed_in": "r²SCAN+U (U = 2.7 eV on Mo)", "starting_structure": "a calculated one from the Alexandria database"}, "values": {"electron_mass_mₑ": 1.3, "electron_masses_by_direction_mₑ": {"at 3° from the normal to the bc plane": 0.94, "along b": 1.5, "at 3° from c": 1.6}, "electron_density_of_states_mass_mₑ": 2.5, "effective_density_of_conduction_states_at_300_K_per_cm3": 1e+20, "distance_to_the_next_conduction_band_of_its_spin_eV": 0.13, "hole_mass_mₑ": 7.6, "hole_masses_by_direction_mₑ": {"along b": 5.0, "at 4° from c": 5.8, "at 4° from the normal to the bc plane": 40}, "hole_density_of_states_mass_mₑ": 11, "effective_density_of_valence_states_at_300_K_per_cm3": 9.6e+20, "distance_to_the_next_valence_band_of_its_spin_eV": 1.61}, "ground_state": {"method": "r²SCAN+U", "program": "dft", "energy_above_hull_meV_per_atom": 53, "magnetic_order": "antiferromagnetic"}, "notes_on_the_results": {"notes": ["The magnetic cell is twice as large as the crystal's primitive cell. That folds the bands, so the next band can be the same one, brought from another wavevector."], "on_the_method": {"known_error": "We have no test on magnets or on bands as narrow as its holes', whose masses depend strongly on the functional and the U, and whose real carriers often hop as small polarons."}}, "run_times": {"this_property": ["r²SCAN+U single point with band energies, 6 runs (20 atoms, 192 k-points, spin-polarised): from 29 s (bands at 1 k-point) to 69 s (bands at 320 k-points) on 16 vCPUs (AMD EPYC), summing to 5.5 min.", "BoltzTraP2, band interpolation and Boltzmann transport (20 atoms, 6 bands, 639 irreducible k-points): 9 s on 4 vCPUs (AMD EPYC).", "Together these used 89 vCPU-minutes."]}}